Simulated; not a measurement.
{"material": "P6₂22 NbGe₂(10-10) on Pnnm PtGe₂(110)", "family": "joints between two conductors", "design": {"substrate": "PtGe2", "film": "NbGe2", "fit": 1}, "method": "One abrupt interface between two stoichiometric slabs in vacuum, at 0 K, with the film strained to the substrate. Indices are on the axes of each space group's standard setting. Each crystal was relaxed beforehand in r²SCAN+rVV10 in VASP. The learned potential PET-MAD ranked its faces and endings, and with D3 chose the arrangement, and but for magnetic metals and some other magnets set the film's thinning and inner displacements and each slab's far face, which DFT holds as they are. r²SCAN+rVV10 in our DFT code (PAW, 480 eV, dipole correction) relaxed up to 6 Å on each side of the interface, and the same atoms of each slab alone, for up to three pairs of endings. The values are those of the pair with the highest work of separation less the cost of its two cuts, which is the potential's less what the bare slabs gain in DFT.", "check_against_measurements": {"summary": "The works were compared with published values for 30 pairs. The 6 pairs of solid elements, whose values rest on estimated surface energies, were 0.27 J/m² off (root mean square), but the 24 of a metal on a carbide, nitride or boride, mostly measured as liquid drops and then raised by 28% (the median by which the solid metals' calculated surface energies exceed their liquids' measured surface tensions), were 1.3 J/m² too high on average, and their differences hardly beat predicting none (1.15 against 1.26 J/m²). The work functions of 41 faces, nearly all of elements, were 0.31 eV off, and 0.11 eV too low on average. Works between other compounds, and the distance, are unchecked. About a fifth of the library was added after this comparison: most of its magnets, ordered alloys and semimetals, every crystal of over 24 atoms, and those with Pr, Nd or a noble gas.", "properties": {"work of separation": {"bar": "missed, with an error in a change of 1.18 J/m², against a bar of 0.45 and 1.44 for predicting no change", "least_change_taken_as_resolved": "1.45 J/m²"}, "contact potential": {"bar": "missed, with an error in a change of 0.41 eV, against a bar of 0.30 and 0.82 for predicting no change", "least_change_taken_as_resolved": "0.45 eV"}}}, "warnings": ["Nothing tests how far the two crystals would react in time, or whether this interface could be grown. Other faces, endings or oxygen contents can give very different values."], "caution": "Some of these results are doubtful; see the notes after them.", "substrate": {"formula": "PtGe2", "space_group": "Pnnm", "lattice_lengths_A": [5.759, 6.216, 2.939], "face": "(110)", "cells_in_the_ending": 1, "outer_planes_before_relaxing": "Ge, Ge at 1.1 Å, Pt₂ at 1.9 Å, Ge at 2.8 Å", "on_the_relaxed_bare_face": "each element's outermost atom lies at a depth of 0.0 Å for Ge and 1.3 Å for Pt", "bare_work_function_eV": 4.47}, "film": {"formula": "NbGe2", "space_group": "P6_222", "lattice_lengths_A": [4.957, 4.957, 6.768], "face": "(10-10)", "cells_in_the_ending": 1, "outer_planes_before_relaxing": "Nb, Ge₂ at 0.7 Å, Ge at 1.4 Å, Nb₂ at 2.1 Å", "on_the_relaxed_bare_face": "each element's outermost atom lies at a depth of 0.0 Å for Nb and 0.2 Å for Ge", "note": "The lattice lengths are the unstrained crystal's, and the bare levels the strained film's.", "bare_work_function_eV": 3.81}, "fit": "3 cells of NbGe₂(10-10) on 4 of PtGe₂(110), with [1-21-3] along [1-10], in 99.6 Å² and 153 atoms; the film is strained by +1.8% and −2.8% in the plane and +0.2% along its normal", "values": {"work_of_separation_J_per_m2": 2.03, "shortest_distance_across_A": 2.45, "contact_potential_eV": -0.66}, "standard_errors": {}, "definitions": {"work_of_separation_J_per_m2": "The energy to part the interface into two relaxed slabs, with the film still strained.", "shortest_distance_across_A": "The shortest distance between an atom of the substrate and one of the film.", "contact_potential_eV": "The film's work function less the substrate's, on the bare faces that join."}, "search": ["the learned potential PET-MAD, with D3's dispersion, relaxed 32 placings of 2 pairs of endings, and has a work of separation of 2.29 J/m² for this one", "PtGe₂ ends, before relaxing and in one cell of its face, in Ge, Ge at 1.1 Å, Pt₂ at 1.9 Å, Ge at 2.8 Å", "NbGe₂ ends, before relaxing and in one cell of its face, in Nb, Ge₂ at 0.7 Å, Ge at 1.4 Å, Nb₂ at 2.1 Å", "NbGe₂ is chiral, and the search may have laid it in either hand"], "other_endings": ["in the same DFT with NbGe₂ ending in Ge₂, Ge at 0.7 Å, Nb₂ at 1.4 Å, Ge at 2.2 Å, which ranks 0.39 J/m² behind: contact potential +0.12 eV and work of separation 1.67 J/m², with a bare work function of 4.59 eV for NbGe₂ and Ge–Ge nearest across (its joined cell's furthest atom, of Ge, moved 1.47 Å; less sure, for a rearranged joined cell)"], "bonding": "shortest distance across 2.45 Å (Ge–Ge, the film's atom first); contacts within 1.17 times their covalent radii and 0.7 Å of both atoms' shortest: Ge–Ge 7.0 per nm² at 2.45–2.76 Å, Nb–Ge 10.0 per nm² at 2.49–3.15 Å, Ge–Pt 1.0 per nm² at 2.76 Å, Nb–Pt 3.0 per nm² at 2.92–3.28 Å", "structure": {"cell_A": [[0.0, 8.474, 0.0], [-11.754, 0.0, 0.0], [0.0, 0.0, 38.4]], "symbols": "Ge Ge Pt Pt Ge Ge Ge Ge Pt Pt Ge Ge Ge Ge Pt Pt Ge Ge Ge Ge Pt Pt Ge Ge Ge Ge Pt Pt Ge Ge Ge Ge Pt Pt Ge Ge Ge Ge Pt Pt Ge Ge Ge Ge Pt Pt Ge Ge Ge Ge Pt Pt Ge Ge Ge Ge Pt Pt Ge Ge Ge Ge Pt Pt Ge Ge Ge Ge Pt Pt Ge Ge Ge Ge Ge Nb Nb Ge Ge Ge Nb Ge Ge Ge Nb Nb Ge Ge Ge Nb Ge Ge Ge Nb Nb Ge Ge Ge Nb Ge Ge Ge Nb Nb Ge Ge Ge Nb Ge Ge Ge Nb Nb Ge Ge Ge Nb Ge Ge Ge Nb Nb Ge Ge Ge Nb Ge Ge Ge Nb Nb Ge Ge Ge Nb Ge Ge Ge Nb Nb Ge Ge Ge Nb Ge Ge Ge Nb Nb Ge Ge Ge Nb", "substrate_atoms": 72, "positions_from_the_learned_potential_A": [[-8.81, 5.33, 6.91], [-7.35, 1.19, 7.65], [-8.82, 7.73, 8.33], [-7.34, 3.56, 8.33], [-7.35, 5.91, 9.28], [-8.82, 2.86, 10.25], [-8.81, 0.4, 10.58], [-7.35, 5.8, 11.75], [-8.82, 3.91, 12.53], [-7.35, 8.15, 12.53], [-7.35, 2.02, 13.29], [-8.83, 7.46, 14.48], [-8.9, 5.01, 14.73], [-7.21, 1.91, 15.72], [-8.86, 0.17, 16.63], [-7.43, 4.36, 16.57], [-7.48, 6.69, 17.54], [-8.85, 2.4, 17.8], [-5.88, 5.33, 6.91], [-4.41, 1.19, 7.65], [-5.88, 7.73, 8.33], [-4.41, 3.56, 8.33], [-4.41, 5.91, 9.28], [-5.88, 2.86, 10.25], [-5.88, 0.4, 10.58], [-4.41, 5.8, 11.75], [-5.88, 3.91, 12.53], [-4.41, 8.15, 12.53], [-4.4, 2.04, 13.43], [-5.86, 7.44, 14.52], [-5.72, 4.95, 14.89], [-4.44, 2.0, 15.99], [-5.84, 0.05, 16.78], [-4.19, 4.21, 17.31], [-4.43, 6.72, 17.78], [-6.2, 3.21, 18.31], [-2.94, 5.33, 6.91], [-1.47, 1.19, 7.65], [-2.94, 7.73, 8.33], [-1.47, 3.56, 8.33], [-1.47, 5.91, 9.28], [-2.94, 2.86, 10.25], [-2.94, 0.4, 10.58], [-1.47, 5.8, 11.75], [-2.94, 3.91, 12.53], [-1.47, 8.15, 12.53], [-1.49, 2.02, 13.29], [-2.95, 7.47, 14.56], [-3.1, 4.95, 14.87], [-1.38, 1.87, 15.73], [-2.92, 0.18, 16.82], [-1.44, 4.26, 16.54], [-1.67, 6.49, 17.54], [-2.29, 2.56, 18.25], [-11.75, 5.33, 6.91], [-10.28, 1.19, 7.65], [-0.0, 7.73, 8.33], [-10.28, 3.56, 8.33], [-10.29, 5.91, 9.28], [-11.75, 2.86, 10.25], [-11.75, 0.4, 10.58], [-10.28, 5.8, 11.75], [0.0, 3.91, 12.53], [-10.28, 8.15, 12.53], [-10.28, 2.02, 13.31], [-0.01, 7.45, 14.49], [-11.67, 5.0, 14.79], [-10.49, 1.89, 15.74], [-0.04, 8.44, 16.77], [-10.26, 4.26, 16.8], [-10.28, 6.62, 17.76], [-11.59, 3.45, 18.67], [-8.4, 2.0, 31.49], [-8.17, 7.22, 31.48], [-8.29, 4.61, 30.85], [-10.54, 3.42, 30.09], [-6.04, 5.8, 30.1], [-10.24, 6.02, 29.54], [-7.98, 7.2, 28.71], [-8.59, 2.02, 28.71], [-8.29, 4.61, 27.95], [-10.6, 3.46, 27.29], [-5.97, 5.76, 27.29], [-10.25, 6.02, 26.63], [-8.63, 2.02, 25.84], [-7.95, 7.21, 25.84], [-8.29, 4.61, 25.09], [-6.01, 5.8, 24.39], [-10.57, 3.42, 24.39], [-10.25, 6.03, 23.73], [-8.64, 2.05, 23.04], [-7.94, 7.18, 22.99], [-8.3, 4.63, 22.32], [-10.59, 3.47, 21.58], [-5.96, 5.77, 21.64], [-10.16, 6.09, 20.66], [-7.74, 7.13, 20.08], [-8.65, 2.07, 20.29], [-8.3, 4.6, 19.42], [-0.56, 4.83, 31.49], [-0.33, 1.57, 31.48], [-0.45, 7.43, 30.85], [-2.7, 6.24, 30.09], [-9.95, 0.15, 30.1], [-2.41, 0.37, 29.54], [-0.14, 1.55, 28.71], [-0.75, 4.84, 28.71], [-0.45, 7.44, 27.95], [-2.76, 6.28, 27.29], [-9.89, 0.11, 27.29], [-2.41, 0.37, 26.63], [-0.79, 4.84, 25.84], [-0.11, 1.56, 25.84], [-0.45, 7.44, 25.09], [-9.94, 0.15, 24.4], [-2.73, 6.24, 24.38], [-2.41, 0.37, 23.72], [-0.79, 4.88, 23.0], [-0.12, 1.53, 22.98], [-0.46, 7.46, 22.33], [-2.77, 6.23, 21.61], [-9.89, 0.15, 21.63], [-2.43, 0.32, 20.66], [-11.74, 1.48, 20.09], [-0.83, 5.04, 20.22], [-0.38, 7.49, 19.52], [-4.48, 7.65, 31.49], [-4.25, 4.39, 31.48], [-4.37, 1.78, 30.85], [-6.62, 0.59, 30.09], [-2.12, 2.98, 30.1], [-6.33, 3.2, 29.54], [-4.06, 4.38, 28.71], [-4.67, 7.66, 28.71], [-4.37, 1.79, 27.95], [-6.68, 0.63, 27.29], [-2.06, 2.94, 27.29], [-6.33, 3.2, 26.63], [-4.71, 7.66, 25.84], [-4.03, 4.38, 25.84], [-4.37, 1.79, 25.09], [-2.1, 2.97, 24.38], [-6.63, 0.59, 24.38], [-6.33, 3.19, 23.73], [-4.71, 7.7, 22.99], [-4.02, 4.32, 22.99], [-4.34, 1.75, 22.25], [-6.67, 0.6, 21.57], [-2.07, 2.97, 21.59], [-6.32, 3.22, 20.85], [-3.99, 4.36, 20.0], [-4.76, 7.63, 20.06], [-4.42, 1.75, 19.37]], "relaxed_positions_A": [[-8.81, 5.33, 6.91], [-7.35, 1.19, 7.65], [-8.82, 7.73, 8.33], [-7.34, 3.56, 8.33], [-7.35, 5.91, 9.28], [-8.82, 2.86, 10.25], [-8.81, 0.4, 10.58], [-7.35, 5.8, 11.75], [-8.82, 3.91, 12.53], [-7.35, 8.15, 12.53], [-7.34, 2.03, 13.23], [-8.82, 7.45, 14.45], [-8.87, 5.0, 14.74], [-7.31, 1.83, 15.65], [-8.91, 0.13, 16.62], [-7.47, 4.33, 16.65], [-7.47, 6.71, 17.53], [-8.86, 2.35, 17.78], [-5.88, 5.33, 6.91], [-4.41, 1.19, 7.65], [-5.88, 7.73, 8.33], [-4.41, 3.56, 8.33], [-4.41, 5.91, 9.28], [-5.88, 2.86, 10.25], [-5.88, 0.4, 10.58], [-4.41, 5.8, 11.75], [-5.88, 3.91, 12.53], [-4.41, 8.15, 12.53], [-4.39, 2.04, 13.42], [-5.84, 7.46, 14.52], [-5.78, 4.95, 14.92], [-4.25, 1.97, 15.95], [-5.78, 0.18, 16.73], [-4.25, 4.22, 17.16], [-4.5, 6.7, 17.72], [-6.16, 2.8, 18.0], [-2.94, 5.33, 6.91], [-1.47, 1.19, 7.65], [-2.94, 7.73, 8.33], [-1.47, 3.56, 8.33], [-1.47, 5.91, 9.28], [-2.94, 2.86, 10.25], [-2.94, 0.4, 10.58], [-1.47, 5.8, 11.75], [-2.94, 3.91, 12.53], [-1.47, 8.15, 12.53], [-1.47, 2.01, 13.35], [-2.94, 7.42, 14.53], [-3.01, 4.93, 14.86], [-1.45, 1.86, 15.82], [-2.9, 0.02, 16.83], [-1.44, 4.21, 16.64], [-1.62, 6.46, 17.53], [-2.1, 2.74, 18.57], [-11.75, 5.33, 6.91], [-10.28, 1.19, 7.65], [-0.0, 7.73, 8.33], [-10.28, 3.56, 8.33], [-10.29, 5.91, 9.28], [-11.75, 2.86, 10.25], [-11.75, 0.4, 10.58], [-10.28, 5.8, 11.75], [0.0, 3.91, 12.53], [-10.28, 8.15, 12.53], [-10.3, 2.03, 13.31], [-0.01, 7.47, 14.49], [-11.74, 5.02, 14.81], [-10.49, 1.88, 15.74], [-0.08, 8.47, 16.8], [-10.29, 4.28, 16.73], [-10.25, 6.61, 17.75], [-11.12, 3.66, 18.88], [-8.42, 2.04, 31.46], [-8.19, 7.25, 31.45], [-8.3, 4.64, 30.82], [-10.56, 3.45, 30.06], [-6.06, 5.83, 30.06], [-10.26, 6.05, 29.5], [-8.0, 7.24, 28.67], [-8.61, 2.05, 28.67], [-8.31, 4.65, 27.91], [-10.62, 3.49, 27.25], [-5.99, 5.8, 27.26], [-10.27, 6.06, 26.59], [-8.65, 2.05, 25.8], [-7.97, 7.24, 25.8], [-8.31, 4.64, 25.06], [-6.02, 5.83, 24.35], [-10.61, 3.46, 24.36], [-10.26, 6.06, 23.68], [-8.66, 2.11, 22.99], [-7.96, 7.21, 22.94], [-8.3, 4.67, 22.27], [-10.58, 3.52, 21.52], [-5.99, 5.77, 21.55], [-10.21, 6.16, 20.65], [-7.78, 7.14, 20.07], [-8.67, 2.09, 20.25], [-8.41, 4.64, 19.39], [-0.58, 4.86, 31.46], [-0.35, 1.6, 31.45], [-0.47, 7.46, 30.82], [-2.72, 6.28, 30.06], [-9.97, 0.18, 30.06], [-2.43, 0.4, 29.5], [-0.16, 1.59, 28.67], [-0.77, 4.87, 28.67], [-0.47, 7.47, 27.91], [-2.78, 6.31, 27.25], [-9.91, 0.15, 27.26], [-2.43, 0.41, 26.59], [-0.81, 4.87, 25.8], [-0.13, 1.59, 25.8], [-0.47, 7.47, 25.06], [-9.96, 0.19, 24.35], [-2.75, 6.26, 24.34], [-2.44, 0.41, 23.66], [-0.82, 4.9, 22.91], [-0.14, 1.57, 22.91], [-0.48, 7.47, 22.32], [-2.79, 6.28, 21.54], [-9.93, 0.19, 21.55], [-2.48, 0.33, 20.7], [-11.79, 1.56, 19.98], [-1.03, 5.05, 20.03], [-0.42, 7.53, 19.55], [-4.5, 7.69, 31.46], [-4.27, 4.42, 31.45], [-4.39, 1.82, 30.82], [-6.64, 0.63, 30.06], [-2.14, 3.01, 30.06], [-6.34, 3.23, 29.5], [-4.08, 4.41, 28.67], [-4.69, 7.7, 28.67], [-4.39, 1.82, 27.91], [-6.7, 0.66, 27.25], [-2.08, 2.97, 27.26], [-6.35, 3.23, 26.59], [-4.73, 7.7, 25.8], [-4.05, 4.42, 25.8], [-4.39, 1.82, 25.06], [-2.11, 3.01, 24.33], [-6.66, 0.62, 24.34], [-6.34, 3.23, 23.67], [-4.74, 7.73, 22.93], [-4.04, 4.35, 22.91], [-4.38, 1.8, 22.21], [-6.71, 0.65, 21.51], [-2.1, 2.97, 21.44], [-6.34, 3.25, 20.64], [-4.05, 4.43, 19.91], [-4.86, 7.71, 20.0], [-4.35, 1.77, 19.36]], "largest_force_eV_per_A": 0.053}, "notes_on_the_results": {"warnings": ["The joined cell has rearranged, moving an atom of Ge in PtGe₂ by 1.5 Å, and another search could end elsewhere."]}, "run_times": ["structure search with the learned potential PET-MAD and D3 (153 atoms): 295 s on 16 vCPUs (AMD EPYC).", "r²SCAN+rVV10 relaxation of a slab in our DFT code, 5 runs (72 to 153 atoms): 54 to 642 s each on 16 vCPUs (AMD EPYC, Intel Xeon).", "r²SCAN+rVV10 single point of a slab in our DFT code, 2 runs (153 atoms): 238 to 246 s each on 60 vCPUs (Intel Xeon).", "r²SCAN+rVV10 single point of a slab in our DFT code, 3 runs (72 to 81 atoms): 69 to 90 s each on 16 vCPUs (AMD EPYC)."]}